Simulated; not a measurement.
{"formula": "TaW3", "space_group": "R-3m", "property": "relaxed structure and formation energy", "method": {"name": "r²SCAN", "program": "dft", "known_error": "On alloys and other crystals with few anions or none in our tests, it missed measured formation enthalpies by 0.05 eV per atom and volumes by 1.5% on average. Its competing phases and elements may have used one too. Put on one zero, their energies agreed within 0.13 meV per atom in nine of ten, but about one magnetic run in fifty ended in another state."}, "notes": ["A learned potential took the relaxation's first steps, and DFT finished it. No distortion of lower symmetry was looked for, except any that an order of spins or orbitals brings, so the crystal may be unstable against one.", "The values with spin–orbit coupling rest on a further run, with no atom moved. All the others leave it out.", "The hull is built from a list of measured and predicted phases of these elements, in the same method. Most of those were relaxed by a learned potential and then loosely by DFT, which in a few left the potential's cell as it was.", "In our tests the cohesive energies of 22 transition metals missed by 0.4 eV per atom on average, and a compound carries its elements' errors in proportion.", "The states at the Fermi level are averaged over about 0.1 eV.", "The formation energy is relative to bcc Ta and bcc W."], "structure": {"cell": {"a": 9.03, "c": 2.771}, "sites": [["Ta", "3a", 0, 0, 0], ["W", "9e", 0.5, 0, 0]], "relaxed_in": "r²SCAN", "before_relaxation": {"source": "a calculated one from the Alexandria database", "space_group": "R-3m", "cell": {"a": 9.063, "c": 2.788}, "sites": [["Ta", "3a", 0, 0, 0], ["W", "9e", 0.5, 0, 0]]}}, "values": {"formation_energy_eV_per_atom": -0.077, "energy_above_hull_meV_per_atom": 21, "cohesive_energy_eV_per_atom": 8.04, "band_gap_eV": 0.0, "states_at_fermi_level_per_eV_per_atom": 0.32, "unenhanced_sommerfeld_coefficient_mJ_per_K2_per_mol_of_atoms": 0.74, "density_g_per_cm3": 18.65, "volume_Å3_per_atom": 16.31, "magnetic_order": "none", "formation_energy_with_spin_orbit_eV_per_atom": -0.077, "band_gap_with_spin_orbit_eV": 0.0, "states_at_fermi_level_with_spin_orbit_per_eV_per_atom": 0.32, "dimensions_of_bonding": 3, "is_polar": false, "nearest_neighbours_Å": {"Ta–W": 2.77, "W–W": 2.77}, "neighbours": {"Ta": "12 W (6 at 2.77 and 6 at 3.19 Å) and 2 Ta at 2.77 Å", "W": "10 W (6 at 2.77 and 4 at 3.19 Å) and 4 Ta (2 at 2.77 and 2 at 3.19 Å)"}, "lowest_mixture_of_other_formulas": [{"formula": "TaW5", "space_group": "Cmmm", "share_of_atoms": 0.5, "formation_energy_eV_per_atom": -0.076, "structure_is_from": "Alexandria"}, {"formula": "TaW2", "space_group": "I4/mmm", "share_of_atoms": 0.5, "formation_energy_eV_per_atom": -0.119, "structure_is_from": "OQMD"}], "energy_above_that_mixture_meV_per_atom": 21}, "notes_on_the_results": {"notes": ["Another structure of this formula, one from OQMD in space group Immm, lies 16 meV per atom below the crystal. That structure has a formation energy of −0.092 eV per atom and 16.3 Å³ per atom, and is listed with 4 atoms in its primitive cell. On its own mesh of k-points, that structure's gap is zero in r²SCAN.", "No lower state came from starting with parallel spins."]}, "run_times": {"relaxation_and_ground_state": ["The learned potential PET-MAD, first guess at the structure, which DFT may not use (4 atoms): 13 s on 4 vCPUs (AMD EPYC).", "r²SCAN single point, 4 runs (4 atoms): from 5 s (540 k-points, light settings) to 7 s (128 k-points, spin-polarised) on 4 vCPUs (AMD EPYC), summing to 24 s.", "r²SCAN relaxation (4 atoms, 512 k-points, 6 steps): 9 s on 4 vCPUs (AMD EPYC).", "r²SCAN relaxation (4 atoms, 3,456 k-points, 5 steps): 9 s on 16 vCPUs (AMD EPYC).", "r²SCAN single point with band energies (4 atoms, 686 k-points, bands at 371 k-points): 16 s on 4 vCPUs (AMD EPYC).", "r²SCAN single point with density of states (4 atoms, 2,500 k-points): 10 s on 4 vCPUs (AMD EPYC).", "r²SCAN+SOC single point with density of states (4 atoms, 2,500 k-points): 11 s on 16 vCPUs (AMD EPYC).", "Together these used 10 vCPU-minutes."]}}